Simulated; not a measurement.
{"material": "amorphous SiO₂/largely crystalline HfO₂ with an oxide layer of 50% Dy and 50% Y", "family": "dipole layers between amorphous silica and largely crystalline hafnia", "design": {"dopant": "Dy", "codopant": "Y", "share": 50}, "added_cations_1e14_per_cm2": {"Dy": 3.63, "Y": 3.63}, "method": "Learned potentials made this structure. NEP89 quenched the two films, and PET-MAD relaxed them, and then, with every mass set to 25 u, melted the middle of the stack at 5000 K, held it at 3200 K for 4.5 ps, cooled it to 1400 K in 9 ps and then to 100 K, and relaxed it. r²SCAN in our DFT code at 500 eV (PAW, Γ point, dipole correction) then relaxed it for up to 12 steps, towards 0.12 eV/Å. Atoms tagged 0 stayed where the potentials put them, and those tagged 2 moved as one body. The undoped stacks' and crystalline oxides' values were calculated beforehand in our DFT code, with the same PAW files. A threshold shift is the vacuum step of a blank, which is the same stack with a layer of HfO₂, less this stack's. The learned potential is poor for open 4f shells, so it melted Y in place of Dy, and only the DFT relaxation tells the two apart. There Dy is trivalent, with its 4f electrons held in the core, so their levels are left out of the gap.", "check_against_measurements": "This method missed its check: for six elements, differences between mean shifts were 0.32 V off, where 0.25 was allowed and predicting no change gives 0.44. That supports a large change's direction, and not its size. The other quantities are unchecked. Measured with Dy alone, in other stacks: about −0.25 V from a 1 nm cap, of which an unknown share reached the interface (Van Elshocht et al., Journal of Vacuum Science and Technology B 27, 209, 2009). Measured with Y alone, in other stacks: −0.14 V for 0.1 nm of its oxide, and −0.22 V for 0.7 nm (Zheng et al., IEEE Transactions on Electron Devices, 2022).", "limits": "There is no silicon channel, gate metal or fixed charge, and the layer was put at the interface by hand. The potentials have no explicit long-range electrostatics. PET-MAD's energies favour large dipoles more than r²SCAN's do, so it probably exaggerates differences between layers. The slab's free faces can set its gap. The melt's height is fixed by an assumed volume for each oxide, which the added thickness mostly repeats.", "note": "This is one small glass. Its step scatters from glass to glass by 0.6 to 1.2 V, depending on the layer, so only the mean of many is a prediction. A state's shares are as our DFT code divides it among the atoms, and another division would give other shares.", "caution": "Some of these results are doubtful; see the notes after them.", "zero_of_the_shifts": "The blank only adds HfO₂ to HfO₂, which should shift nothing, yet its vacuum step lies 0.26 ± 0.05 V from that of the stack with no layer, for an unknown cause. So the zero of these shifts is unsure by about that much, and those from the blank were mostly more negative than the measured ones.", "threshold_shift_of_all_cells_V": {"mean": -0.301, "standard_error": 0.07, "cells": 128, "mean_from_the_stack_with_no_layer": -0.036}, "r2SCAN": {"vacuum_step_hafnia_less_silica_eV": -1.873, "slab_gap_eV": 3.584, "highest_filled_state_shares": {"O": 0.95, "Si": 0.03, "Hf": 0.0, "Y": 0.02, "Dy": 0.0}, "lowest_empty_state_shares": {"O": 0.39, "Si": 0.0, "Hf": 0.61, "Y": 0.0, "Dy": 0.0}, "threshold_shift_V": 0.323, "largest_force_left_eV_per_angstrom": 0.066, "dopants": {"Dy": {"effective_coordination_number": 5.93, "oxygen_bond_angstrom": 2.283, "share_of_its_oxygens_on_Si": 0.33, "share_of_its_oxygens_on_Hf": 0.62}, "Y": {"effective_coordination_number": 5.63, "oxygen_bond_angstrom": 2.296, "share_of_its_oxygens_on_Si": 0.41, "share_of_its_oxygens_on_Hf": 0.53}}, "Si_O_Si_bridges": 42, "oxygens_on_one_Si": 11, "O_O_bonds": 0}, "structure_from_the_learned_potentials": {"cell_angstrom": [10.5, 10.5, 29.0], "elements": "O O Si O O O O O O O Si O O O Si Si O O Si Si O O Si Si O O Si O Si Si O Si Si Si Si Si O Si Si O Si O Si O O O O O Si O O O O O O Si O O O O O O O Si O O Si O O O O O Hf O O Hf O O O O O Hf Hf Hf O Hf O O O O Hf O O O Hf O O Hf Hf O O O O O O O Hf O O O Hf Hf Hf O O O O O O O O Hf O O O Hf Hf Hf O Hf O Hf O O Hf O O O O Hf Hf Hf O O Y O Dy O O O Dy Dy O O O Y O O O Y O Y Dy O", "tags": "01011101001011010000100101111100011100000000010100001111011111011111100021121221221111222221221111221121121221112112212122112112122221121122122111111111111111111111", "positions_angstrom": [[8.918, 8.432, 8.375], [2.666, 9.798, 12.337], [9.775, 1.052, 7.141], [7.583, 10.151, 10.148], [9.481, 8.837, 11.079], [5.495, 1.086, 11.182], [4.837, 8.443, 7.973], [1.336, 7.829, 11.367], [6.283, 1.078, 8.588], [0.777, 1.049, 6.554], [5.505, 0.688, 12.77], [5.702, 6.305, 5.544], [1.139, 10.12, 10.102], [4.979, 6.632, 9.97], [7.134, 6.383, 6.416], [10.356, 7.946, 12.128], [3.78, 4.45, 5.289], [2.109, 9.531, 5.429], [1.842, 8.138, 6.27], [5.511, 2.351, 7.943], [6.798, 1.348, 13.495], [2.535, 3.349, 7.243], [4.111, 5.93, 5.94], [8.081, 3.9, 10.47], [6.579, 3.515, 7.72], [0.006, 8.827, 13.498], [0.472, 1.091, 10.021], [4.084, 4.847, 12.065], [5.859, 8.218, 13.381], [8.374, 8.757, 9.899], [4.159, 5.885, 7.564], [8.142, 3.76, 7.442], [2.794, 3.078, 8.812], [2.632, 0.178, 13.69], [2.769, 4.335, 11.404], [8.989, 5.167, 13.034], [8.94, 2.442, 6.842], [2.239, 0.499, 6.127], [9.228, 8.556, 6.784], [8.087, 7.658, 6.015], [5.133, 6.892, 8.407], [8.111, 5.044, 6.417], [3.501, 2.99, 5.978], [4.367, 2.756, 9.012], [4.866, 2.257, 6.468], [10.234, 1.365, 11.407], [2.849, 6.98, 5.621], [6.855, 4.963, 10.701], [3.508, 9.333, 8.302], [3.264, 0.193, 7.408], [6.653, 6.576, 7.959], [2.259, 8.384, 7.839], [7.41, 7.543, 10.334], [9.509, 6.608, 12.42], [1.647, 3.713, 12.263], [2.153, 9.211, 10.936], [0.204, 7.961, 6.327], [2.627, 4.393, 9.808], [7.58, 2.363, 10.517], [5.899, 6.915, 12.356], [4.088, 0.989, 13.581], [2.553, 9.707, 15.038], [8.663, 4.085, 8.953], [6.751, 1.029, 10.148], [3.451, 9.257, 9.929], [9.096, 4.179, 11.691], [6.336, 6.475, 10.849], [1.724, 2.046, 9.459], [9.989, 4.776, 14.215], [9.102, 10.183, 6.532], [2.8, 1.732, 5.196], [9.939, 0.973, 8.761], [0.233, 7.938, 23.377], [7.31, 4.972, 18.07], [9.02, 10.384, 20.218], [7.233, 2.69, 23.38], [0.292, 5.405, 18.247], [1.986, 3.983, 23.752], [3.733, 1.214, 21.99], [5.504, 9.876, 16.368], [0.232, 9.189, 21.794], [3.733, 2.688, 23.378], [3.541, 9.11, 19.672], [0.218, 9.355, 19.65], [8.965, 5.113, 20.147], [7.31, 3.666, 19.718], [8.983, 1.544, 23.804], [3.733, 6.465, 21.992], [7.234, 6.464, 21.992], [8.982, 9.233, 23.752], [8.984, 5.352, 22.279], [0.247, 2.572, 17.798], [0.234, 6.467, 21.988], [1.982, 1.542, 23.802], [3.915, 8.563, 16.107], [5.486, 10.011, 19.888], [1.973, 10.417, 20.138], [0.222, 3.652, 19.49], [3.733, 7.938, 23.379], [5.483, 1.542, 23.803], [9.232, 7.924, 19.578], [9.145, 10.015, 15.61], [0.233, 1.216, 21.991], [3.723, 4.839, 17.971], [4.087, 2.207, 17.854], [5.484, 6.792, 23.804], [3.704, 3.623, 16.244], [7.232, 9.188, 21.795], [0.232, 3.939, 21.797], [5.687, 9.586, 12.609], [7.467, 9.155, 19.71], [5.553, 6.149, 18.236], [7.234, 7.937, 23.379], [7.518, 10.271, 18.08], [9.399, 2.11, 14.932], [5.479, 3.983, 23.752], [8.98, 3.984, 23.754], [5.716, 2.425, 19.662], [7.233, 1.215, 21.992], [5.169, 6.902, 16.465], [8.986, 6.792, 23.804], [5.483, 0.102, 22.279], [9.284, 7.385, 16.732], [1.682, 7.933, 19.556], [3.733, 3.938, 21.794], [3.879, 3.519, 19.672], [8.924, 6.327, 18.384], [1.982, 0.103, 22.276], [2.07, 2.633, 19.642], [5.483, 5.353, 22.279], [5.482, 9.232, 23.752], [8.982, 0.104, 22.279], [7.233, 3.937, 21.796], [2.135, 5.122, 20.133], [5.677, 0.826, 17.843], [1.981, 9.233, 23.75], [4.492, 7.842, 14.21], [4.076, 7.299, 19.02], [3.733, 9.187, 21.794], [0.233, 2.688, 23.38], [2.147, 6.335, 18.48], [1.982, 5.353, 22.279], [1.982, 6.792, 23.804], [5.45, 5.044, 20.089], [0.372, 8.67, 15.765], [7.46, 4.937, 13.624], [1.024, 3.308, 14.328], [1.283, 1.063, 13.746], [7.165, 8.161, 14.267], [2.222, 7.535, 16.763], [7.485, 8.711, 16.249], [2.011, 1.236, 17.857], [6.962, 1.995, 16.875], [6.987, 7.56, 18.506], [2.888, 4.796, 14.916], [9.123, 1.237, 17.097], [2.277, 2.328, 15.945], [5.38, 3.821, 15.262], [3.527, 9.951, 17.881], [7.366, 3.008, 14.778], [8.91, 2.598, 19.496], [9.638, 0.507, 13.358], [4.853, 5.516, 13.956], [0.346, 10.117, 17.776]]}, "structure_after_r2SCAN": {"cell_angstrom": [10.5, 10.5, 29.0], "elements": "O O Si O O O O O O O Si O O O Si Si O O Si Si O O Si Si O O Si O Si Si O Si Si Si Si Si O Si Si O Si O Si O O O O O Si O O O O O O Si O O O O O O O Si O O Si O O O O O Hf O O Hf O O O O O Hf Hf Hf O Hf O O O O Hf O O O Hf O O Hf Hf O O O O O O O Hf O O O Hf Hf Hf O O O O O O O O Hf O O O Hf Hf Hf O Hf O Hf O O Hf O O O O Hf Hf Hf O O Y O Dy O O O Dy Dy O O O Y O O O Y O Y Dy O", "tags": "01011101001011010000100101111100011100000000010100001111011111011111100021121221221111222221221111221121121221112112212122112112122221121122122111111111111111111111", "positions_angstrom": [[8.918, 8.432, 8.375], [2.98, 9.631, 12.355], [9.775, 1.052, 7.141], [7.655, 10.072, 10.128], [9.579, 8.687, 11.073], [5.665, 1.109, 11.2], [4.837, 8.443, 7.973], [1.54, 7.772, 11.209], [6.283, 1.078, 8.588], [0.777, 1.049, 6.554], [5.861, 0.662, 12.757], [5.702, 6.305, 5.544], [1.219, 10.161, 10.256], [5.033, 6.618, 9.969], [7.134, 6.383, 6.416], [10.6, 7.831, 12.022], [3.78, 4.45, 5.289], [2.109, 9.531, 5.429], [1.842, 8.138, 6.27], [5.511, 2.351, 7.943], [7.188, 1.295, 13.45], [2.535, 3.349, 7.243], [4.111, 5.93, 5.94], [8.12, 3.826, 10.442], [6.579, 3.515, 7.72], [0.367, 8.723, 13.348], [0.494, 1.099, 10.024], [4.22, 4.863, 12.064], [6.24, 8.177, 13.204], [8.442, 8.675, 9.906], [4.159, 5.885, 7.564], [8.142, 3.76, 7.442], [2.794, 3.078, 8.812], [2.998, 0.085, 13.669], [2.898, 4.336, 11.435], [9.179, 5.073, 12.968], [8.94, 2.442, 6.842], [2.239, 0.499, 6.127], [9.228, 8.556, 6.784], [8.087, 7.658, 6.015], [5.133, 6.892, 8.407], [8.111, 5.044, 6.417], [3.501, 2.99, 5.978], [4.367, 2.756, 9.012], [4.866, 2.257, 6.468], [10.263, 1.393, 11.407], [2.849, 6.98, 5.621], [6.842, 4.82, 10.67], [3.508, 9.333, 8.302], [3.264, 0.193, 7.408], [6.653, 6.576, 7.959], [2.259, 8.384, 7.839], [7.558, 7.389, 10.277], [9.93, 6.438, 12.463], [1.804, 3.7, 12.329], [2.31, 9.219, 10.956], [0.204, 7.961, 6.327], [2.662, 4.377, 9.847], [7.739, 2.27, 10.454], [6.123, 6.84, 12.262], [4.447, 0.898, 13.577], [3.002, 9.608, 15.02], [8.663, 4.085, 8.953], [6.856, 0.977, 10.104], [3.542, 9.336, 9.905], [9.175, 4.159, 11.601], [6.428, 6.365, 10.753], [1.72, 2.049, 9.437], [9.993, 4.356, 14.16], [9.102, 10.183, 6.532], [2.8, 1.732, 5.196], [9.939, 0.973, 8.761], [0.952, 7.554, 23.032], [7.995, 4.62, 17.658], [9.728, 9.998, 19.875], [7.952, 2.306, 23.035], [0.975, 5.095, 17.903], [2.705, 3.599, 23.407], [4.452, 0.831, 21.645], [6.117, 9.63, 16.129], [0.95, 8.805, 21.449], [4.452, 2.305, 23.033], [4.223, 8.727, 19.384], [0.921, 8.954, 19.336], [9.638, 4.743, 19.781], [7.966, 3.297, 19.33], [9.702, 1.16, 23.459], [4.452, 6.082, 21.647], [7.953, 6.081, 21.647], [9.7, 8.849, 23.407], [9.702, 4.969, 21.934], [0.901, 2.309, 17.464], [0.953, 6.083, 21.643], [2.701, 1.158, 23.457], [4.459, 8.377, 15.949], [6.177, 9.654, 19.606], [2.657, 10.044, 19.821], [0.892, 3.344, 19.16], [4.452, 7.555, 23.034], [6.202, 1.159, 23.458], [9.922, 7.549, 19.214], [9.648, 9.757, 15.459], [0.952, 0.832, 21.646], [4.401, 4.507, 17.668], [4.694, 1.888, 17.589], [6.203, 6.409, 23.459], [4.223, 3.255, 15.96], [7.951, 8.804, 21.45], [0.951, 3.556, 21.452], [6.039, 9.57, 12.493], [8.164, 8.777, 19.38], [6.222, 5.778, 17.839], [7.953, 7.554, 23.034], [8.128, 9.939, 17.804], [9.855, 1.845, 14.898], [6.198, 3.6, 23.407], [9.699, 3.601, 23.409], [6.355, 2.062, 19.421], [7.952, 0.832, 21.647], [5.772, 6.611, 16.104], [9.704, 6.408, 23.459], [6.202, -0.282, 21.934], [9.889, 7.066, 16.382], [2.402, 7.546, 19.261], [4.452, 3.555, 21.449], [4.519, 3.177, 19.35], [9.589, 5.977, 18.006], [2.701, -0.281, 21.932], [2.707, 2.285, 19.334], [6.202, 4.969, 21.934], [6.201, 8.849, 23.407], [9.701, -0.28, 21.934], [7.952, 3.554, 21.451], [2.832, 4.765, 19.789], [6.297, 0.528, 17.66], [2.7, 8.849, 23.405], [4.902, 7.816, 14.073], [4.78, 6.979, 18.613], [4.452, 8.803, 21.45], [0.952, 2.305, 23.035], [2.838, 5.985, 18.105], [2.701, 4.969, 21.934], [2.701, 6.409, 23.459], [6.173, 4.7, 19.722], [0.927, 8.463, 15.533], [7.649, 5.002, 13.568], [1.316, 3.06, 14.354], [1.612, 0.918, 13.61], [7.638, 8.119, 13.941], [2.788, 7.288, 16.509], [8.043, 8.404, 15.973], [2.63, 0.88, 17.569], [7.568, 1.821, 16.826], [7.646, 7.196, 18.165], [3.268, 4.581, 14.935], [9.692, 0.95, 16.956], [2.83, 1.934, 15.66], [5.864, 3.588, 15.005], [4.193, 9.679, 17.665], [7.95, 2.986, 14.719], [9.586, 2.234, 19.186], [9.912, 0.316, 13.281], [5.288, 5.422, 13.896], [0.983, 9.785, 17.506]]}, "notes_on_the_results": {"known_limit": "Where our DFT code holds a lanthanide's 4f shell in the core, it uses pslibrary's PAW files with an added f projector. That projector was set by agreement with VASP, so a repeat in VASP isn't wholly independent. "}, "run_times": ["melt and quench of 2 cells with the learned potential PET-MAD, 64 runs (164 atoms): 2,441 to 5,552 s each on 4 vCPUs (AMD EPYC, Intel Xeon).", "r²SCAN relaxation in our DFT code, 128 runs (164 atoms): 108 to 2,228 s each on 16 vCPUs (AMD EPYC, Intel Xeon).", "HSE06 single point in our DFT code, 4 runs (164 atoms): 458 to 1,429 s each on 16 vCPUs (AMD EPYC, Intel Xeon)."]}